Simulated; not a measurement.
{"formula": "HgBr2", "space_group": "Cmc2_1", "property": "effective masses", "method": {"name": "r²SCAN+rVV10 without spin–orbit coupling or phonons, as the bare bands' conductivity masses, averaged over each edge's carriers at 300 K", "program": "The DFT code and BoltzTraP2 26.3.1", "known_error": "We have no test on crystals of molecules, whose masses depend strongly on the functional, and whose real carriers often hop as small polarons."}, "notes": ["A carrier's mass is the harmonic mean over directions.", "The distance to the next band is the least at one k-point, among the states within 0.1 eV of the edge.", "Spin–orbit coupling on its heavy atoms can change the masses markedly.", "Coordinates of k are in the reciprocal axes of the conventional cell.", "The remaining notes are on the crystal's structure and ground state.", "In a crystal of molecules, the gap in r²SCAN+rVV10 was typically 35 to 45% narrower than by G₀W₀ in our tests."], "caution": "Some of these results are doubtful; see the notes after them.", "values": {"electron_mass_mₑ": 0.39, "electron_masses_by_direction_mₑ": {"along c": 0.33, "along b": 0.36, "along a": 0.53}, "electron_density_of_states_mass_mₑ": 0.39, "effective_density_of_conduction_states_at_300_K_per_cm3": 6.1e+18, "conduction_bottom_at": "Γ", "distance_to_the_next_conduction_band_eV": 0.98, "hole_mass_mₑ": 1.9, "hole_masses_by_direction_mₑ": {"along c": 1.4, "along b": 2.0, "along a": 2.7}, "hole_density_of_states_mass_mₑ": 6.0, "effective_density_of_valence_states_at_300_K_per_cm3": 3.7e+20, "valence_top_at": "near k = (0, 0.69, 0)", "distance_to_the_next_valence_band_eV": 0.0}, "structure": {"cell": {"a": 4.403, "b": 6.862, "c": 12.515}, "sites": [["Hg", "4a", 0, 0.1616, 0], ["Br", "4a", 0, 0.1119, 0.3683], ["Br", "4a", 0, 0.4355, 0.1316]], "relaxed_in": "r²SCAN+rVV10", "starting_structure": "a measured one from the Crystallography Open Database"}, "ground_state": {"method": "r²SCAN+rVV10", "program": "dft", "energy_above_hull_meV_per_atom": 0, "magnetic_order": "none"}, "notes_on_the_results": {"notes": ["HSE06 puts the valence top at zone-boundary point k = (0, 0, 0.5), so the holes' masses may differ from these."]}, "run_times": {"this_property": ["r²SCAN+rVV10 single point with band energies, 2 runs (6 atoms, 50 k-points): 7 s (bands at 1 k-point) and 17 s (bands at 62 k-points) on 4 vCPUs (AMD EPYC).", "r²SCAN+rVV10 single point with band energies, 5 runs (6 atoms, 50 k-points): from 6 s (bands at 152 k-points) to 16 s (bands at 320 k-points) on 16 vCPUs (AMD EPYC), summing to 53 s.", "BoltzTraP2, band interpolation and Boltzmann transport (6 atoms, 6 bands, 710 irreducible k-points): 40 s on 4 vCPUs (AMD EPYC).", "Together these used 18 vCPU-minutes."]}}